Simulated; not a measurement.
{"property": "core-level binding energies and their shifts (XPS)", "surface": "β-Si₃N₄(0001) with 6.0 NH₂ and 6.0 NH per nm²", "species": "NH (imidogen), adsorbed whole. Its N is bonded to 1 N of the surface. It accepts 2 hydrogen bonds.", "structure_from": "r²SCAN+rVV10 in our DFT code relaxed it, after a search with a learned potential. It's the lowest structure found in which the adsorbate stays whole, but the search also met a lower product of a reaction. In that functional it lies at -1.22 eV from the clean slab and the free adsorbate.", "series": ["Core levels after adsorption of NHx on β-Si₃N₄(0001) with 6.0 NH₂ and 6.0 NH per nm², changing the number of H", "Core levels after adsorption of NH on the metals, nitrides and oxides that meet in selective deposition, changing the surface"], "slab": "The slab was cut from the bulk crystal, with five atomic planes. Its lowest layers are held at the bulk's places, and their cut bonds are capped with H. Its top was annealed with the learned potential PET-MAD-S 1.6, and r²SCAN+rVV10 then chose among several forms. Here its cell has 45 Si, 70 N and 46 H in all, on 1.50 nm², which makes 0.67 of the added species per nm². The crystal's own narrow channels run straight through the slab, to its held back.", "definition": "A binding energy is the energy that takes one electron out of that atom's core shell, with the other electrons relaxed and the nuclei held, as in the main line of an X-ray photoelectron spectrum (XPS). It counts from the clean face's vacuum level, with the substrate's own lines held where they are on the clean face, as spectra are aligned in practice. A measured spectrum counts from the sample's Fermi level, and so lies several eV lower, so it's the distances between the lines here, the substrate's included, that compare with one. A shift is this line less the other, so that a positive one is a higher binding energy. Its initial-state part is the change in the depth of the shell's Kohn–Sham level without a hole, and its final-state part is the rest, which is negative where the hole is better screened. Satellites, multiplets and vibrations are left out.", "method": "Plane-wave PAW DFT in VASP 6.6.1, in r²SCAN, HSE06 and PBEsol, all on that one structure, with a cutoff of 450 eV, real-space projectors, Gaussian smearing of 0.05 eV, the Γ point, and the Coulomb kernel cut off across the vacuum. The PAW files are Si_GW, N_GW and H. Each energy is the difference of two self-consistent total energies, with and without the hole (ΔSCF). The hole is spherical and has no spin, and the rest of the core is frozen. The runs have no spin. The electron leaves the slab. Our own classical correction turns the thin slab, with a hole in every cell, into a thick solid with one hole. It treats the hole as a charge in a layered dielectric (after Komsa and Pasquarello, Phys. Rev. Lett. 110, 095505, 2013), whose permittivity is the slab's own answer to a field in r²SCAN. With a hole the bands' fillings are held, with few or no empty bands, so VASP's warnings of too few bands and of their order are expected. The energy is minimised until a step gains under 3 meV, or for at most 16 steps (twice, if those still gain over 30), in PBEsol from the ground state's orbitals, and then in each other functional from the last one's. That aims at the state which grows out of the ground state, though where the hole pulls an empty level down, electrons can drift into it. Charges are Bader's, from critic2, and count the hole's own. They're only a rough guide to a shift, since a hole makes its atom's basin swell, and the border between two atoms of one element moves easily. So a species' gain of Bader electrons overstates what the hole draws from the slab, most of all where its atom is bonded to the surface. A bond here is a distance within about 0.4 Å of the sum of two covalent radii.", "scale": "The calculation gives only differences, so each functional is made to match one measured line of each element, which no shift depends on: N 1s at 405.52 eV in NH3 gas (as given by Jana and Herbert, 2023); Si 2p3/2 at 107.1 eV in SiH4 gas (our estimate from the 107.3 eV that Ozaki et al., 2016 give for Si 2p, which we take for the doublet's centre).", "known_errors": "Our lab check was on OH, water and small molecules on oxides, half of them on TiO₂. r²SCAN missed 14 measured shifts between two lines of one element in one sample by 0.30 eV on average, or 11% of their mean size (HSE06 by 0.31 eV and PBEsol by 0.29 eV), and by 1.1 at most, and had the right sign in 14 of the 14 of 0.2 eV or more. It missed 4 distances between lines of unlike elements by 0.34 eV on average, or 0.16% (HSE06 by 0.26 eV and PBEsol by 0.53 eV), and by 0.5 at most. That met our own marks. It had no case like this one, with such a species on this sort of substrate, so these values' errors may be larger. On the molecules by which we chose the PAW files, r²SCAN's shifts differed on average from those of all-electron PySCF, whose whole core relaxes, by 0.04 eV for N (1%; 8 molecules; 0.02 eV in the final-state part alone) and 0.18 eV for Si (7%; 6 molecules; 0.11 eV in the final-state part alone). In tests on a few insulators and semiconductors, a line moved by 0.03 eV on average and 0.16 at most with the holes twice as far apart, at the same coverage (21 holes, in PBEsol); by 0.03 eV on average and 0.10 at most with a thicker slab (9 holes, in PBEsol); by 0.01 eV on average and 0.08 at most with a finer k-mesh (15 holes, in PBEsol); by 0.03 eV on average and 0.13 at most with a cutoff of 600 eV and exact projectors (9 holes, in r²SCAN). Between our thin slabs of one compound, the distance of the substrate's own lines from each other varies by up to about 0.4 eV (0.7 in SrTiO₃). No shift of a surface species from a free molecule was checked against measurements, and such a one also has the error of the face's vacuum level. The lines are for this coverage, and include the field of the species in the other cells. In three PBEsol tests outside metals, a quarter of the coverage moved a line by 0.14 to 0.37 eV, or 14 to 27% of the species' change to the vacuum level. A line also depends on its structure: bonds 0.02 Å shorter moved one molecule's Hf 4f by 0.22 eV.", "substrate": {"about": "Its own lines are of a hole on one atom near the clean slab's middle, which is only 4 Å under its outermost atoms, moved by their initial-state shifts to the mean of that element's atoms there.", "binding_energy_eV": {"Si 2p3/2": {"r²SCAN": 104.67, "HSE06": 104.68, "PBEsol": 104.55}, "N 1s": {"r²SCAN": 400.42, "HSE06": 400.44, "PBEsol": 400.55}}, "standard_deviation_of_those_atoms'_levels_in_r²SCAN_eV": {"Si": 0.05, "N": 0.1}, "electronic_permittivity_in_the_slab's_middle_in_r²SCAN": 4.1, "change_of_the_vacuum_level_from_the_clean_face's_in_r²SCAN_eV": 0.17}, "lines": [{"line": "N 1s", "atom": "N1", "which_is": "N in NH, bonded to H, and to N of the surface", "atoms_like_it_with_itself": 1, "bond_lengths_ang": {"H": [1.02], "surface N": [1.46]}, "hydrogen_bonds": ["accepted from N, 1.94 Å from the H", "accepted from N, 1.77 Å from the H"], "height_over_the_clean_face's_outermost_heavy_atom_ang": 0.4, "binding_energy_eV": {"r²SCAN": 401.57, "HSE06": 401.59, "PBEsol": 401.67}, "shifts": [{"from": "the substrate's own line", "eV": {"r²SCAN": 1.15, "HSE06": 1.15, "PBEsol": 1.12}, "initial-state_part_in_r²SCAN_eV": 0.43, "final-state_part_in_r²SCAN_eV": 0.72}, {"from": "free NH3's N bonded to 3 H", "eV": {"r²SCAN": -3.95, "HSE06": -3.93, "PBEsol": -3.85}, "initial-state_part_in_r²SCAN_eV": -1.29, "final-state_part_in_r²SCAN_eV": -2.66}], "in_r²SCAN": {"bader_charge_without_and_with_the_hole_e": [-0.84, -0.77], "species'_gain_of_bader_electrons_with_the_hole": 0.61, "correction_for_the_hole's_images_already_included_eV": 2.1}}, {"line": "N 1s", "atom": "N2", "which_is": "surface N bonded to 2 H and Si, and to N of the species", "atoms_like_it_with_itself": 1, "bond_lengths_ang": {"H": [1.02, 1.03], "Si": [1.85], "species N": [1.46]}, "height_over_the_clean_face's_outermost_heavy_atom_ang": 0.0, "binding_energy_eV": {"r²SCAN": 405.24, "HSE06": 405.27, "PBEsol": 405.22}, "shifts": [{"from": "the substrate's own line", "eV": {"r²SCAN": 4.82, "HSE06": 4.84, "PBEsol": 4.67}, "initial-state_part_in_r²SCAN_eV": 3.99, "final-state_part_in_r²SCAN_eV": 0.83}], "in_r²SCAN": {"bader_charge_without_and_with_the_hole_e": [-1.1, -1.14], "correction_for_the_hole's_images_already_included_eV": 2.04}}], "agreement_of_the_functionals": {"shifts_whose_sign_they_agree_on": 3, "shifts_whose_sign_they_disagree_on": 0, "their_mean_span": "0.10 eV, or 3% of the shifts' mean size"}, "clean_face's_top_atoms'_binding_energies_in_r²SCAN_eV": ["N bonded to 2 H and Si, 0.0 Å deep: 402.16", "N bonded to H and 2 Si, 1.5 Å deep: 400.95", "N bonded to 3 Si, 1.2 Å deep: 400.59", "N bonded to 3 Si, 2.9 Å deep: 400.64"], "structure": {"about": "In Å, with z along the outward normal. The atoms with lines are numbered, and the rest of the species and the slab's nearest atoms follow.", "cell_ang": [[13.158, 0.0, 0.0], [-6.579, 11.395, 0.0], [0.0, 0.0, 20.0]], "atoms": ["N1 0.00 0.00 0.00", "N2 0.33 -1.39 -0.33", "H 0.18 0.07 1.00", "H 0.03 -2.04 0.39", "H 1.35 -1.52 -0.45", "H -1.33 0.42 -1.10", "Si -0.40 -2.10 -1.87", "H 1.57 0.40 -1.06", "N 0.30 -3.65 -1.86", "N 2.14 0.08 -1.86", "N -2.05 0.42 -1.86", "N -2.07 -2.29 -1.60", "N 0.14 -1.28 -3.26", "H 2.18 2.11 0.08", "H -2.36 1.92 -0.22", "H -0.18 -4.28 -1.21", "H 1.75 -4.12 -0.24", "Si 1.16 0.13 -3.26", "N 0.13 1.51 -3.18", "H -0.11 3.32 -1.18"]}, "run_times": ["the ground state of a slab in VASP, in PBEsol and then r²SCAN and then HSE06, with its answer to a field (161 atoms): 1,722 s on 16 vCPUs (AMD EPYC).", "a core hole of a slab in VASP, in PBEsol and then r²SCAN and then HSE06, 2 runs (161 atoms): 953 to 1,003 s each on 16 vCPUs (AMD EPYC)."]}